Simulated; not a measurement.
{"formula": "CeNi2Al3", "space_group": "P6/mmm", "property": "sound speeds, the Debye temperature, and rough estimates of the thermal conductivity", "method": {"name": "Christoffel's equation for sound, starting from the crystal as relaxed in optB86b-vdW", "program": "VASP 6.6.1", "run_in": "optB86b-vdW", "by_quantity": ["Debye temperature, longitudinal speed of sound, transverse speed of sound: optB86b-vdW, from the elastic constants"], "in_general": "The elastic constants, from strained cells in the ground state's own method, give the speeds and the Debye temperature. Cahill's model gives the conductivity of a glass, and Slack's formula a rough one for the crystal, with no scattering calculated and the anharmonicity guessed from Poisson's ratio. In our test on 51 measured crystals, with r²SCAN's elastic constants, Slack's was typically off by a factor of 2.6, either way. The ground state's own program gives the stresses. Our own scripts fit the elastic constants to them, and apply the published formulas."}, "structure": {"cell": {"a": 5.263, "c": 4.021}, "sites": [["Ce", "1a", 0, 0, 0], ["Ni", "2c", "1/3", "2/3", 0], ["Al", "3g", 0.5, 0, 0.5]], "relaxed_in": "optB86b-vdW", "starting_structure": "a calculated one from the Materials Project"}, "values": {"longitudinal_sound_speed_of_a_polycrystal_in_km/s": 6.04, "shear_sound_speed_of_a_polycrystal_in_km/s": 3.54, "Debye_mean_of_the_sound_speeds_in_km/s": 3.92, "highest_sound_speed_in_any_direction_in_km/s": 6.23, "lowest_sound_speed_in_any_direction_in_km/s": 3.39, "acoustic_impedance_of_a_polycrystal_in_MRayl": 35.2, "Debye_temperature_from_the_elastic_constants_in_K": 462, "least_lattice_thermal_conductivity_at_300_K_by_Cahill's_model_in_W/(m_K)": 0.99, "lattice_thermal_conductivity_at_300_K_by_Slack's_formula_in_W/(m_K)": null}, "notes_on_the_results": {"notes": ["Sound, from the elastic constants by VASP's optB86b-vdW: in a polycrystal 6.04 km/s lengthwise and 3.54 in shear, from a bulk modulus of 115 GPa, a shear modulus of 72.9 GPa and a density of 5.83 g/cm³. Its acoustic impedance is 35.2 MRayl.", "The three waves' speeds in km/s are 5.83, 3.76 and 3.40 along a; 6.15, 3.76 and 3.76 along c. Over all directions they range from 3.39 to 6.23.", "Debye temperature: 462 K, from a mean speed of 3.92 km/s, which is over the single crystal's directions and weights the slowest waves most.", "Cahill's model gives 0.99 W/(m K) at 300 K for the conductivity that its lattice would have as a glass, which is roughly the least that it could have.", "In optB86b-vdW it is a metal, whose electrons carry and scatter heat, so Slack's estimate is left out."]}, "run_times": {"this_calculation": ["The learned potential PET-OMat, finite-difference Hessian to precondition DFT's relaxation, 4 runs (6 atoms): 1 to 10 s each on 4 vCPUs (AMD EPYC), summing to 22 s.", "VASP, optB86b-vdW relaxation in a fixed cell for the elastic constants, 4 runs (6 atoms, 2,873 k-points): from 4.5 min (1 step) to 30 min (2 steps) on 16 vCPUs (AMD EPYC), summing to 68 min.", "Together these used 18 vCPU-hours."]}}